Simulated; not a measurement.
{"formula": "Sc6GeSe3S2", "space_group": "C2/m", "property": "orbital make-up of the electronic states", "method": {"name": "r²SCAN, with Löwdin's projections of the states", "program": "our DFT code", "known_error": "In our tests on 61 crystals, our DFT code and VASP agreed within 0.05 eV on a centre and 1 point on a share nine times in ten, but another choice of orbitals often changes a share by 10 to 60% of itself, and typically moves a centre by 0.1 eV, or by 0.3 for an early metal's d and 0.7 for a metal's p."}, "notes": ["Our DFT code projects the states on free atoms' orbitals, made orthogonal by Löwdin's method, and our own script averages over energy, so counts and shares are approximate.", "A shell's centre is the mean energy of the middle 80% of its filled states, over all its element's atoms, and its marks are the means around their 10% and 90% points. Its count includes its share of the bonds, so a formally empty shell has one too.", "Energies are from the Fermi level, and states are counted down to −17 eV. A shell may have gaps between its marks, so its centre is a mean and needn't be a level. Weight in a distant band can pull a mark far out, and the centre too.", "Densities of states are of both spins, and are converged to about 5%, except beside narrow peaks and in dips. Those at the Fermi level are averaged over about 0.1 eV, so beside a steep edge they take in its tail.", "The rest of the states lies in shells that aren't named, such as most elements' outer s, or in no orbital, as between the atoms. Most metals' empty p shells aren't projected on, so their neighbours' counts and shares take in part of that weight.", "The d shell of Sc is wide enough to take in part of the neighbours' states, so its weight in the filled states and at the Fermi level can be too high.", "These states are calculated without spin–orbit coupling, which would split Se 4p."], "values": {"filled_shells": {"Sc 3d": {"electrons_per_atom": 1.9, "centre_eV": -3.26, "lower_mark_eV": null, "upper_mark_eV": -0.3}, "Ge 4s": {"electrons_per_atom": 1.4, "centre_eV": -9.15, "lower_mark_eV": -9.3, "upper_mark_eV": -7.3}, "Ge 4p": {"electrons_per_atom": 3.4, "centre_eV": -2.47, "lower_mark_eV": -5.0, "upper_mark_eV": -1.9}, "Se 4p": {"electrons_per_atom": 4.8, "centre_eV": -4.86, "lower_mark_eV": -6.4, "upper_mark_eV": -3.6}, "S 3p": {"electrons_per_atom": 4.8, "centre_eV": -5.62, "lower_mark_eV": -6.6, "upper_mark_eV": -4.4}}, "states_at_the_fermi_level_per_eV_per_atom": 0.45, "mean_states_per_eV_per_atom_in_ranges_from_the_fermi_level": {"−1.5 to 0 eV": 0.22, "−0.3 to 0 eV": 0.42, "0 to 0.3 eV": 0.48, "0 to 1.5 eV": 0.91}, "shares_at_the_fermi_level_percent": {"Sc 3d": 87, "Se 4p": 4, "Ge 4p": 2, "S 3p": 1, "the rest": 6}, "states_at_the_fermi_level_per_eV_per_atom_of_its_element": {"Sc 3d": 0.78, "Ge 4s": 0.005, "Ge 4p": 0.095, "Se 4p": 0.07, "S 3p": 0.038}}, "structure": {"cell": {"a": 6.576, "b": 11.388, "c": 6.66, "beta": 109.2}, "sites": [["Sc", "4i", 0.2585, 0, 0.7714], ["Sc", "8j", 0.2434, 0.1671, 0.229], ["Ge", "2a", 0, 0, 0], ["Se", "2d", 0, 0.5, 0.5], ["Se", "4h", 0, 0.1668, 0.5], ["S", "4g", 0, 0.3333, 0]], "relaxed_in": "r²SCAN", "starting_structure": "a calculated one from the Alexandria database"}, "ground_state": {"method": "r²SCAN", "program": "our DFT code", "energy_above_hull_meV_per_atom": 19, "magnetic_order": "none"}, "notes_on_the_results": {"notes": ["Part of Sc 3d lies far down, among the s bands, which pull its lower mark down to −8.8 eV, so that isn't given as a value.", "Within 1.5 eV of the Fermi level the density of states, per eV and atom and averaged over about 0.1 eV, is highest (1.72) at the upper end of that range. Within 1.5 eV of the Fermi level it is lowest (0.052) at the lower end of that range."]}, "run_times": {"this_property": ["Our DFT code, r²SCAN single point with density of states (12 atoms, 294 k-points, 1,584-point k-mesh for the density of states): 47 s on 16 vCPUs (AMD EPYC)."]}}